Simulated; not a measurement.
{"material": "amorphous La₀.₈Ta₀.₂O₁.₇ on InGaAs₂", "family": "amorphous insulators on silicon, germanium and other cubic channels", "design": {"channel": "InGaAs2", "host": "La", "guest": "Ta", "share": 0.2, "nitrogen": 0}, "what": "one cell of amorphous La₀.₈Ta₀.₂O₁.₇", "formula": "La27Ta7O58", "method": "Quenched from the melt with the learned potential PET-MAD, which also gave the vibrations, and relaxed with its cell in r²SCAN (our DFT code). The gap with vibrations is from one snapshot, so its difference from the gap at rest is noisy. A gap is at Γ. It passes over one filled level for every 20 anions, and up to as many empty ones that are spread over fewer than ten atoms. The optical permittivity is from r²SCAN in VASP.", "check_against_measurements": {"summary": "This method failed its check, against internal photoemission from one group on 12 channels and photoemission from seven groups on silicon. Between channels, a change in the insulator's conduction edge over the channel's valence edge was 0.68 eV off (root mean square), where 0.5 was allowed and predicting no change gives 0.70. A change of insulator was 0.69 eV off for electrons, against 0.64, and 0.87 for holes, against 0.92. Without silica, both were about twice as far off as predicting no change. Against internal photoemission, the conduction edges of insulators other than silica lay 0.5 eV too low on silicon, on average, and 0.5 eV too high on germanium. Barriers for holes were 0.7 eV too high on average, and Al₂O₃'s and HfO₂'s on silicon 0.9 to 2.3 eV too high. Nine of the alloy channels weren't compared, SiGe among them. The channel's gap, which the barrier for electrons subtracts, is unchecked, as are the density, the permittivity and the bonds.", "properties": {}}, "caveats": ["By our own rule, a cell is partly crystallised if its cations' strongest Bragg peak is over half a perfect crystal's. Glassy ones have 0.15 to 0.4 of it, and some lie between.", "The hybrid's gaps of these glasses can miss those of real films by about 2 eV either way. Silica's is 9.9 eV against a measured 8.9 (Afanas'ev and Stesmans, 2000)."], "quench_ps": 13.8, "partly_crystallised": false, "density_g_cm3": 6.335, "optical_permittivity_zz": 4.087, "gap_ev": {"r2scan": 3.943, "hse06": 4.966, "dielectric_dependent_pbe0": 5.668, "dielectric_dependent_pbe0_with_vibrations": 5.231}, "cations": {"La": {"anions_around": 6.519, "median_bond_angstrom": 2.47}, "Ta": {"anions_around": 5.714, "median_bond_angstrom": 1.971}}, "largest_force_left_ev_angstrom": 0.028, "structure_from_learned_potential": {"lattice_angstrom": [[11.533, 0.0, 0.0], [0.0, 11.533, 0.0], [0.0, 0.0, 11.533]], "sites_fractional": [["O", 0.7592, 0.2139, 0.8447], ["O", 0.4854, 0.351, 0.436], ["O", 0.8837, 0.043, 0.7385], ["La", 0.4985, 0.0133, 0.2862], ["O", 0.3684, 0.1581, 0.7513], ["La", 0.8947, 0.5855, 0.2281], ["La", 0.1302, 0.3799, 0.9856], ["La", 0.1857, 0.9349, 0.1995], ["O", 0.207, 0.189, 0.9167], ["O", 0.7883, 0.218, 0.2054], ["O", 0.0159, 0.1978, 0.2484], ["O", 0.3737, 0.9033, 0.8576], ["O", 0.5897, 0.7707, 0.1091], ["La", 0.9222, 0.2491, 0.66], ["La", 0.613, 0.6959, 0.7275], ["O", 0.8131, 0.4237, 0.0831], ["O", 0.0585, 0.7074, 0.5571], ["O", 0.8166, 0.4322, 0.725], ["O", 0.4787, 0.1519, 0.1254], ["La", 0.8642, 0.8758, 0.6311], ["La", 0.3927, 0.2953, 0.2341], ["O", 0.1241, 0.1235, 0.698], ["O", 0.8646, 0.7292, 0.4232], ["O", 0.9916, 0.9343, 0.4869], ["O", 0.8099, 0.6662, 0.0626], ["O", 0.4104, 0.6727, 0.9934], ["O", 0.137, 0.9471, 0.9951], ["Ta", 0.0248, 0.7826, 0.4066], ["O", 0.2442, 0.3313, 0.596], ["O", 0.6274, 0.5512, 0.8706], ["La", 0.5516, 0.672, 0.4085], ["O", 0.6835, 0.9051, 0.7423], ["O", 0.0609, 0.3209, 0.7851], ["O", 0.4497, 0.4443, 0.6639], ["O", 0.2614, 0.3972, 0.8208], ["La", 0.6206, 0.5586, 0.1], ["Ta", 0.647, 0.1226, 0.5186], ["O", 0.4857, 0.7751, 0.5927], ["O", 0.6181, 0.1271, 0.6862], ["O", 0.7669, 0.0175, 0.5074], ["La", 0.6502, 0.2331, 0.0427], ["Ta", 0.4274, 0.7636, 0.1437], ["O", 0.0501, 0.5528, 0.8944], ["O", 0.2767, 0.9342, 0.6157], ["La", 0.3837, 0.0741, 0.9608], ["La", 0.2797, 0.7479, 0.5663], ["Ta", 0.7264, 0.0505, 0.8268], ["O", 0.6525, 0.5842, 0.5638], ["O", 0.2883, 0.0836, 0.3108], ["Ta", 0.2279, 0.2381, 0.7528], ["La", 0.6327, 0.3463, 0.7309], ["La", 0.8469, 0.5439, 0.8912], ["O", 0.822, 0.9996, 0.955], ["La", 0.1209, 0.5121, 0.7116], ["La", 0.1736, 0.0458, 0.4972], ["La", 0.4618, 0.971, 0.6877], ["O", 0.4457, 0.6095, 0.2231], ["O", 0.695, 0.569, 0.29], ["La", 0.6875, 0.362, 0.3484], ["O", 0.7248, 0.2741, 0.5435], ["La", 0.7696, 0.8638, 0.0988], ["La", 0.8507, 0.5648, 0.5607], ["O", 0.5716, 0.3729, 0.1784], ["Ta", 0.3715, 0.421, 0.522], ["La", 0.0248, 0.0799, 0.902], ["La", 0.2453, 0.7744, 0.9139], ["La", 0.2415, 0.5617, 0.2393], ["O", 0.3851, 0.9248, 0.1113], ["O", 0.3643, 0.5774, 0.4703], ["O", 0.5323, 0.3276, 0.9117], ["La", 0.88, 0.0536, 0.3335], ["O", 0.1837, 0.8496, 0.3945], ["O", 0.621, 0.1697, 0.3623], ["La", 0.0716, 0.3395, 0.4004], ["O", 0.4467, 0.8176, 0.3066], ["O", 0.9807, 0.8799, 0.257], ["O", 0.5902, 0.0559, 0.9197], ["O", 0.5099, 0.0316, 0.4984], ["La", 0.4176, 0.4869, 0.894], ["O", 0.7128, 0.9665, 0.2451], ["O", 0.0033, 0.1773, 0.4862], ["O", 0.9723, 0.2448, 0.0187], ["O", 0.886, 0.4017, 0.3243], ["O", 0.2506, 0.7434, 0.1431], ["O", 0.0476, 0.4332, 0.1714], ["O", 0.303, 0.4206, 0.0941], ["Ta", 0.921, 0.3062, 0.1625], ["O", 0.267, 0.3971, 0.369], ["O", 0.263, 0.6554, 0.7512], ["O", 0.0693, 0.6451, 0.317], ["O", 0.8233, 0.6875, 0.7221], ["O", 0.0007, 0.4282, 0.5632]]}, "structure_after_r2scan": {"lattice_angstrom": [[12.132, 0.114, -0.193], [0.114, 11.319, -0.176], [-0.193, -0.176, 11.355]], "sites_fractional": [["O", 0.738, 0.2243, 0.8718], ["O", 0.4725, 0.3333, 0.42], ["O", 0.8846, 0.0613, 0.7427], ["La", 0.4444, 0.0259, 0.3088], ["O", 0.3584, 0.1569, 0.783], ["La", 0.8696, 0.6163, 0.2265], ["La", 0.1219, 0.4064, 0.9893], ["La", 0.1673, 0.9105, 0.2109], ["O", 0.1922, 0.2018, 0.9318], ["O", 0.7747, 0.2305, 0.1804], ["O", 0.9919, 0.2053, 0.2257], ["O", 0.3529, 0.8977, 0.8448], ["O", 0.5712, 0.7546, 0.0999], ["La", 0.9311, 0.2502, 0.6536], ["La", 0.6348, 0.7074, 0.7223], ["O", 0.7981, 0.4467, 0.0758], ["O", 0.122, 0.6249, 0.4984], ["O", 0.8226, 0.4266, 0.7214], ["O", 0.4451, 0.1572, 0.1295], ["La", 0.8781, 0.8727, 0.6342], ["La", 0.3855, 0.3366, 0.2164], ["O", 0.1226, 0.1206, 0.7092], ["O", 0.9, 0.7266, 0.4577], ["O", 0.0698, 0.8549, 0.5849], ["O", 0.7988, 0.6814, 0.0409], ["O", 0.4033, 0.6655, 0.9882], ["O", 0.147, 0.9539, 0.998], ["Ta", 0.053, 0.7641, 0.431], ["O", 0.2506, 0.3188, 0.605], ["O", 0.6436, 0.56, 0.8549], ["La", 0.5418, 0.6596, 0.4095], ["O", 0.708, 0.9037, 0.7445], ["O", 0.0677, 0.3326, 0.7762], ["O", 0.4566, 0.4184, 0.658], ["O", 0.2576, 0.4024, 0.8322], ["La", 0.619, 0.5487, 0.0704], ["Ta", 0.6637, 0.1145, 0.5133], ["O", 0.4926, 0.7768, 0.6034], ["O", 0.6381, 0.126, 0.6894], ["O", 0.783, 0.0088, 0.5043], ["La", 0.6171, 0.2239, 0.0414], ["Ta", 0.4212, 0.7519, 0.1486], ["O", 0.0562, 0.5787, 0.8811], ["O", 0.3143, 0.9576, 0.584], ["La", 0.3363, 0.0568, 0.9752], ["La", 0.299, 0.756, 0.5815], ["Ta", 0.7385, 0.0588, 0.8294], ["O", 0.6525, 0.5733, 0.5642], ["O", 0.2579, 0.06, 0.3228], ["Ta", 0.2226, 0.2406, 0.7637], ["La", 0.6438, 0.3554, 0.7365], ["La", 0.8608, 0.5555, 0.8831], ["O", 0.8402, 0.0054, 0.9544], ["La", 0.122, 0.5135, 0.6944], ["La", 0.1567, 0.0357, 0.5068], ["La", 0.4665, 0.9901, 0.6955], ["O", 0.4266, 0.6049, 0.2349], ["O", 0.6901, 0.5773, 0.2973], ["La", 0.6839, 0.3568, 0.3383], ["O", 0.7208, 0.2742, 0.5374], ["La", 0.7251, 0.8711, 0.0556], ["La", 0.8375, 0.5434, 0.5436], ["O", 0.5657, 0.3801, 0.1783], ["Ta", 0.3667, 0.4033, 0.5155], ["La", 0.0212, 0.0884, 0.913], ["La", 0.2366, 0.7638, 0.9197], ["La", 0.2244, 0.589, 0.282], ["O", 0.3674, 0.9154, 0.1255], ["O", 0.3687, 0.5663, 0.4819], ["O", 0.5374, 0.3699, 0.9276], ["La", 0.8714, 0.064, 0.3149], ["O", 0.2144, 0.798, 0.3903], ["O", 0.6493, 0.1395, 0.3481], ["La", 0.0593, 0.3365, 0.3817], ["O", 0.4727, 0.8231, 0.3057], ["O", 0.0299, 0.9302, 0.3626], ["O", 0.615, 0.0317, 0.931], ["O", 0.5227, 0.0448, 0.5041], ["La", 0.4122, 0.5066, 0.8478], ["O", 0.8117, 0.9024, 0.2201], ["O", 0.9982, 0.1723, 0.4756], ["O", 0.9599, 0.2761, 0.9966], ["O", 0.8709, 0.4106, 0.3245], ["O", 0.251, 0.7314, 0.1378], ["O", 0.016, 0.448, 0.1708], ["O", 0.2605, 0.4481, 0.1219], ["Ta", 0.9016, 0.3251, 0.1429], ["O", 0.2553, 0.3902, 0.3768], ["O", 0.2698, 0.6429, 0.7505], ["O", 0.0457, 0.6972, 0.2692], ["O", 0.838, 0.6838, 0.7089], ["O", 0.9939, 0.4191, 0.5543]]}, "run_times": ["r²SCAN and HSE06 on the channel's crystal in our DFT code (8 atoms): 279 s on 16 vCPUs (AMD EPYC).", "melt, quench and vibrations of the glass with PET-MAD, 6 runs (92 atoms): 777 to 932 s each on 4 vCPUs (Intel Xeon).", "r²SCAN relaxation of the glass in our DFT code, 6 runs (92 atoms): 192 to 1,017 s each on 16 vCPUs (AMD EPYC, Intel Xeon).", "levels of the glass in our DFT code, once with HSE06 and twice with dielectric-dependent PBE0, 6 runs (92 atoms): 218 to 322 s each on 16 vCPUs (AMD EPYC).", "melt and quench of the insulator on the channel with PET-MAD, 10 runs (224 atoms): 436 to 1,439 s each on 16 vCPUs (AMD EPYC, Intel Xeon).", "r²SCAN relaxation of the stack in our DFT code, 10 runs (224 atoms): 288 to 660 s each on 16 vCPUs (AMD EPYC, Intel Xeon)."]}